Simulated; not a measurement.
{"material": "amorphous TiO₂", "defect": "Rh in place of Ti", "method": "These results are calculated by density functional theory, in the hybrid HSE06 unless a key names another functional. The film is modelled by 6 periodic cells, with no surface, which were chosen from 8 for a low energy and a wide gap. First the learned potential PET-MAD-S 1.6 quenched them from the melt at about 50 K/ps, with springs to keep hot anions from pairing. r²SCAN then aged each by keeping whichever of over 100 local disturbances lowered it, and r²SCAN+rVV10 relaxed it to zero stress. Plain r²SCAN then relaxed its atoms once more. Each site is a random Ti atom of a cell. The film only relaxes about the defect, and isn't melted or annealed with it, so an impurity that was there during growth may be bonded otherwise. Our plane-wave PAW DFT code relaxed each charge at fixed volume and spin, first in r²SCAN (500 eV) from distorted starts and from the neighbouring charges' structures, and then in HSE06 (450 eV) from the best of those, at Γ. Spin–orbit coupling and zero-point motion are left out. Charged cells have Kumagai and Oba's correction, and vertical levels that of Gake et al., both in our own code, with the film's dielectric constants from perturbation theory in r²SCAN, at Γ in one to three of its cells.", "known_error": "In our tests, mostly on vacancies, H and main-group guests in oxides and nitrides, a site's thermodynamic level in HSE06 moved by 0.05 eV in VASP at the same structures (root mean square), by 0.2 in a cell four times as large, and by 0.2 with 60% more starts, which moved a mean of six sites by 0.1. Most hardly moved, and a few by 1 eV or more. Those starts moved HSE06's vertical levels by 0.4 eV, and formation energies in both HSE06 and r²SCAN by 0.2, apart from two sites in Si₃N₄. Where we compared them, HSE06's gaps of such cells lay from about 1.5 eV under measured ones (SiO₂ and AlN) to about 1 over (Nb₂O₅), so whether a level near an edge is in a real film's gap isn't settled.", "check_against_measurements": "In HSE06, eleven vertical levels in amorphous oxides were 0.9 eV from measured absorption, photoemission and detrapping energies (root mean square), which misses our bar of 0.6, though an absorption also has the attraction that these leave out. The error in a change was 1.2 eV, against 2.1 for predicting none. HSE06's thermodynamic levels in two silicate glasses failed against redox potentials in melts: under 80% of pairs were in order, and changes were worse than predicting none. A melt compensates each charge and these cells don't, and the errors follow the defect's charge, by about 1 eV for each unit.", "definitions": "A level is the Fermi level at which two relaxed charges are equal in energy, whatever barrier lies between them. A vertical level keeps the atoms of its first charge, and has no attraction between electron and hole. Each method's edges are its own highest filled and lowest empty levels of the same cell with nothing added. They can be tail states, and they and the film's own traps can lie on the miscoordinated atoms that a fast quench leaves. U is the level at which a charge gains an electron less that at which it loses one. It is given only at sites where every carrier is on or beside the defect, and the spin on the Rh changes in both steps with no bond between anions made or broken, so its mean needn't be the difference of the mean levels. A carrier counts as spread if under about half of it lies in a sphere of 15 atoms' volume. So small a cell can't hold a shallow, hydrogen-like state. A state with no unpaired electron is spin-restricted. Each method has its own state of each charge, which is the lowest that it found, except that one with a spread carrier has to be 0.7 eV lower to count, and one with a carrier trapped elsewhere 0.5 eV. Charges that weren't tried can be lower, as the film itself can trap further carriers. A bond is any contact within 0.45 Å of the covalent radii's sum that no third atom bridges at over 80°. Formation energies have the Fermi level at the method's own valence edge, and exchange atoms with fcc Rh and ω-Ti. They leave out what the glass itself gained, where undoing the defect shows a gain. If the Rh held all the change, its formal valence would be the charge plus 4. An atom's spin or share is that in its Voronoi cell.", "charges_tried": ["+1", "0", "−1", "−2", "−3"], "site": "2 of 6", "place_angstrom": [1.13, 3.84, 3.64], "bonds_of_the_Ti_that_was_there_in_r2scan": "O at 1.87, O at 1.90, O at 1.91, O at 1.98, O at 2.03, O at 2.08 Å", "the_host_cells_atoms_by_number_of_bonds_in_r2scan": {"O": {"2": 16, "3": 46, "4": 10}, "Ti": {"5": 8, "6": 26, "7": 2}}, "structure_before_relaxing_made_from_the_r2scan_host": {"lattice_angstrom": [[10.793, -0.065, -0.27], [-0.067, 10.968, -0.284], [-0.276, -0.288, 10.715]], "positions_angstrom": {"O1": [7.68, 6.9, 1.8], "O2": [7.91, 8.21, 5.47], "O3": [10.62, 1.47, -0.19], "O4": [2.48, 8.18, 9.56], "O5": [7.06, 0.1, 5.81], "O6": [9.34, 9.24, 10.44], "O7": [0.48, 2.34, 2.52], "O8": [8.64, 2.74, 4.87], "O9": [9.69, 10.28, 5.7], "O10": [10.11, 0.92, 4.14], "O11": [2.57, 9.88, 7.36], "O12": [8.84, 8.46, 7.78], "O13": [8.07, 4.98, 10.7], "O14": [4.33, 8.24, 6.93], "O15": [4.32, 9.82, 9.29], "O16": [4.97, 2.05, 4.67], "O17": [9.86, 8.01, 3.84], "O18": [8.25, 10.81, 8.24], "O19": [2.88, 0.3, 4.16], "O20": [3.62, 3.24, 7.32], "O21": [2.43, 6.11, 8.13], "O22": [8.29, 9.58, 2.93], "O23": [10.29, 6.23, 5.7], "O24": [3.7, 8.66, 4.06], "O25": [3.19, 6.56, 1.28], "O26": [7.42, 1.4, 3.32], "O27": [0.3, 3.58, 5.52], "O28": [8.16, 3.48, 1.76], "O29": [2.38, 2.29, 10.95], "O30": [8.43, 4.74, 6.47], "O31": [6.6, 2.62, 6.76], "O32": [1.12, 6.57, 0.01], "O33": [5.7, 4.17, 8.3], "O34": [7.05, 7.51, 9.61], "O35": [1.03, 5.68, 3.93], "O36": [1.36, 1.11, 6.26], "O37": [6.39, 9.19, 7.71], "O38": [5.96, 7.65, 3.84], "O39": [5.81, 10.2, 2.46], "O40": [5.01, 2.38, 9.98], "O41": [9.69, 2.17, 7.36], "O42": [9.18, 0.67, 1.75], "O43": [7.97, 2.4, 9.58], "O44": [7.0, 10.34, -0.1], "O45": [4.77, 6.48, 9.31], "O46": [5.75, 0.61, 8.55], "O47": [2.72, 3.16, 4.46], "O48": [0.59, 8.34, 7.14], "O49": [8.39, 5.83, 3.86], "O50": [1.73, 4.38, 1.92], "O51": [5.93, 4.85, 0.42], "O52": [4.22, 0.58, 0.74], "O53": [0.42, 10.17, 2.49], "O54": [2.4, 7.18, 5.72], "O55": [1.58, -0.3, 0.36], "O56": [0.13, 0.1, 8.54], "O57": [4.55, 3.57, 2.22], "O58": [5.46, 7.79, 1.02], "O59": [10.3, 5.99, 1.4], "O60": [1.02, 9.45, 4.84], "O61": [9.71, 6.04, 8.53], "O62": [3.93, 5.65, 4.1], "O63": [3.25, 9.34, 1.69], "O64": [4.84, 5.87, 6.65], "O65": [3.21, 4.57, 9.9], "O66": [4.19, 0.79, 6.79], "O67": [9.92, 4.03, 3.16], "O68": [1.45, 7.81, 3.03], "O69": [10.62, 3.69, 10.07], "O70": [6.11, 4.32, 4.86], "O71": [7.11, 6.44, 7.26], "O72": [6.73, 1.64, 0.95], "Ti73": [6.8, 1.71, 5.08], "Ti74": [9.37, 1.26, 8.88], "Ti75": [3.12, 1.49, 5.43], "Ti76": [2.88, 6.72, -0.52], "Ti77": [1.0, 2.9, 0.78], "Ti78": [0.69, 7.38, 4.84], "Ti79": [9.46, 4.66, 4.98], "Ti80": [4.55, 10.14, 7.52], "Ti81": [5.34, 11.38, 10.14], "Ti82": [0.75, 10.3, 6.89], "Ti83": [3.88, 4.9, 8.06], "Ti84": [4.17, 7.09, 5.09], "Ti85": [10.0, 9.93, 3.7], "Ti86": [7.85, 7.73, 3.62], "Ti87": [5.73, 7.37, 8.01], "Ti88": [4.15, 3.65, 0.41], "Ti89": [9.19, 2.19, 3.0], "Ti90": [4.51, 3.84, 3.96], "Ti91": [1.5, 6.31, 1.97], "Ti92": [8.02, 9.75, 6.44], "Ti93": [6.54, 4.63, 6.6], "Ti94": [3.15, 10.07, -0.01], "Ti95": [9.02, 6.75, 7.08], "Ti96": [10.62, 10.78, 0.53], "Ti97": [7.22, 3.37, 0.14], "Ti98": [9.9, 5.3, 10.18], "Ti99": [4.94, 8.68, 2.54], "Ti100": [7.38, 0.04, 2.01], "Ti101": [5.18, 2.3, 7.91], "Ti102": [2.29, 7.95, 7.55], "Ti103": [6.54, 6.63, 0.21], "Ti104": [10.45, 1.89, 5.76], "Ti105": [2.18, 9.62, 3.31], "Ti106": [7.88, 9.18, 9.34], "Ti107": [8.73, 5.3, 2.02], "Rh108": [1.13, 3.84, 3.64]}}, "gap_in_hse06_ev": 4.27, "gap_in_r2scan_ev": 3.01, "levels": [{"charges": "+1/0", "above_valence_edge_in_hse06_ev": 1.12, "below_conduction_edge_in_hse06_ev": 3.15, "above_valence_edge_in_r2scan_ev": 0.71}, {"charges": "0/−1", "above_valence_edge_in_hse06_ev": 1.85, "below_conduction_edge_in_hse06_ev": 2.42, "above_valence_edge_in_r2scan_ev": 1.33}, {"charges": "−1/−2", "above_valence_edge_in_hse06_ev": 3.37, "below_conduction_edge_in_hse06_ev": 0.91, "above_valence_edge_in_r2scan_ev": 2.65}, {"charges": "−2/−3", "above_valence_edge_in_hse06_ev": 3.67, "below_conduction_edge_in_hse06_ev": 0.6, "above_valence_edge_in_r2scan_ev": 2.8}], "vertical_levels": [{"from_charge": "+1", "to_charge": "0", "above_valence_edge_in_hse06_ev": 2.15, "below_conduction_edge_in_hse06_ev": 2.12}, {"from_charge": "0", "to_charge": "+1", "above_valence_edge_in_hse06_ev": 0.31, "below_conduction_edge_in_hse06_ev": 3.96}, {"from_charge": "0", "to_charge": "−1", "above_valence_edge_in_hse06_ev": 2.68, "below_conduction_edge_in_hse06_ev": 1.59}, {"from_charge": "−1", "to_charge": "0", "above_valence_edge_in_hse06_ev": 1.05, "below_conduction_edge_in_hse06_ev": 3.22}, {"from_charge": "−2", "to_charge": "−1", "above_valence_edge_in_hse06_ev": 2.02, "below_conduction_edge_in_hse06_ev": 2.25}, {"from_charge": "−3", "to_charge": "−2", "above_valence_edge_in_hse06_ev": 2.33, "below_conduction_edge_in_hse06_ev": 1.94}], "u_by_charge_in_hse06_ev": {"0": 0.73, "−1": 1.52, "−2": 0.3}, "states_in_hse06": [{"charge": "+1", "unpaired_electrons": 0, "carriers": "on or beside the defect", "lowest_of_the_charges_tried_at_fermi_levels": "below 1.12 eV", "formation_energy_in_r2scan_ev": 7.45, "correction_included_in_hse06_ev": 0.09, "bonds_of_the_added_Rh": "O at 1.81, O at 1.89, O at 1.90, O at 1.99, O at 2.00, O at 2.00 Å", "other_minima": [{"uncorrected_energy_over_this_in_hse06_ev": 0.04, "unpaired_electrons": 2}], "unpaired_electrons_tried_in_either_method": [0, 2, 4], "starts": {"HSE06": 6, "r²SCAN": 17}, "largest_force_ev_per_angstrom": 0.017, "relaxed_positions_of_atoms_that_moved_over_0.15_angstrom": {"O68": [1.45, 7.71, 3.18], "Ti78": [0.61, 7.55, 5.03]}}, {"charge": "0", "unpaired_electrons": 1, "carriers": "on or beside the defect", "lowest_of_the_charges_tried_at_fermi_levels": "above 1.12 eV and below 1.85 eV", "formation_energy_in_r2scan_ev": 8.15, "bonds_of_the_added_Rh": "O at 1.92, O at 1.95, O at 1.97, O at 1.98, O at 1.99, O at 2.01 Å", "atoms_with_most_spin": [{"atom": "Rh108", "spin": 0.62}, {"atom": "O7", "spin": 0.16, "from_the_added_atom_angstrom": 2.0, "bonds": "Rh at 1.97, Ti at 1.97, Ti at 2.17 Å"}, {"atom": "O35", "spin": 0.12, "from_the_added_atom_angstrom": 1.9, "bonds": "Rh at 1.92, Ti at 1.93, Ti at 2.08 Å"}], "unpaired_electrons_tried_in_either_method": [1, 3, 5], "starts": {"HSE06": 1, "r²SCAN": 11}, "largest_force_ev_per_angstrom": 0.029, "relaxed_positions_of_atoms_that_moved_over_0.15_angstrom": {"O48": [0.61, 8.38, 7.29], "Rh108": [1.02, 3.76, 3.72]}}, {"charge": "−1", "unpaired_electrons": 0, "carriers": "on or beside the defect", "lowest_of_the_charges_tried_at_fermi_levels": "above 1.85 eV and below 3.37 eV", "formation_energy_in_r2scan_ev": 9.48, "correction_included_in_hse06_ev": -0.01, "bonds_of_the_added_Rh": "O at 1.93, O at 1.98, O at 1.98, O at 2.04, O at 2.07, O at 2.09 Å", "unpaired_electrons_tried_in_either_method": [0, 2, 4], "starts": {"HSE06": 1, "r²SCAN": 13}, "largest_force_ev_per_angstrom": 0.027, "relaxed_positions_of_atoms_that_moved_over_0.15_angstrom": {"O7": [0.4, 2.17, 2.48], "O48": [0.62, 8.4, 7.32], "Rh108": [1.0, 3.76, 3.71]}}, {"charge": "−2", "unpaired_electrons": 1, "carriers": "on or beside the defect", "lowest_of_the_charges_tried_at_fermi_levels": "above 3.37 eV and below 3.67 eV", "formation_energy_in_r2scan_ev": 12.13, "correction_included_in_hse06_ev": 0.03, "bonds_of_the_added_Rh": "O at 1.99, O at 2.02, O at 2.03, O at 2.08, O at 2.14, O at 2.51 Å", "atoms_with_most_spin": [{"atom": "Rh108", "spin": 0.76}], "other_minima": [{"uncorrected_energy_over_this_in_hse06_ev": 0.61, "unpaired_electrons": 3}], "unpaired_electrons_tried_in_either_method": [1, 3], "starts": {"HSE06": 3, "r²SCAN": 16}, "largest_force_ev_per_angstrom": 0.039, "relaxed_positions_of_atoms_that_moved_over_0.15_angstrom": {"O3": [10.62, 1.51, -0.37], "O6": [9.36, 9.45, 10.45], "O7": [0.36, 1.92, 2.21], "O20": [3.62, 3.24, 7.51], "O27": [0.3, 3.7, 5.75], "O47": [2.88, 3.13, 4.63], "O48": [0.61, 8.4, 7.33], "O50": [1.6, 4.28, 1.96], "Ti84": [4.01, 7.07, 5.19], "Ti96": [10.68, 11.05, 0.61], "Rh108": [1.07, 3.66, 3.87]}}, {"charge": "−3", "unpaired_electrons": 0, "carriers": "on or beside the defect", "lowest_of_the_charges_tried_at_fermi_levels": "above 3.67 eV", "formation_energy_in_r2scan_ev": 14.94, "correction_included_in_hse06_ev": 0.15, "bonds_of_the_added_Rh": "O at 1.95, O at 2.05, O at 2.06, O at 2.12, O at 2.41 Å", "other_minima": [{"uncorrected_energy_over_this_in_hse06_ev": 0.16, "unpaired_electrons": 2, "carriers": "some trapped elsewhere in the film"}, {"uncorrected_energy_over_this_in_hse06_ev": 0.25, "unpaired_electrons": 0}], "unpaired_electrons_tried_in_either_method": [0, 2, 4], "starts": {"HSE06": 3, "r²SCAN": 13}, "largest_force_ev_per_angstrom": 0.023, "relaxed_positions_of_atoms_that_moved_over_0.15_angstrom": {"O1": [7.85, 6.96, 1.73], "O3": [10.47, 1.47, -0.3], "O5": [7.18, 0.18, 5.86], "O7": [0.42, 2.27, 2.29], "O8": [8.8, 2.77, 4.94], "O9": [9.73, 10.13, 5.69], "O11": [2.51, 9.84, 7.55], "O17": [9.89, 7.97, 3.69], "O19": [2.82, 0.26, 3.88], "O20": [3.94, 3.17, 7.61], "O24": [3.67, 8.51, 4.0], "O27": [0.32, 3.82, 5.98], "O29": [2.24, 2.11, 10.71], "O30": [8.43, 4.89, 6.41], "O31": [6.7, 2.74, 6.82], "O33": [5.91, 4.4, 8.45], "O35": [1.11, 5.74, 3.78], "O38": [6.08, 7.7, 3.74], "O40": [5.0, 2.49, 10.2], "O43": [7.65, 2.39, 9.53], "O46": [5.44, 0.71, 8.54], "O47": [2.8, 3.0, 4.67], "O48": [0.56, 8.36, 7.38], "O50": [2.03, 4.28, 1.44], "O51": [6.07, 4.96, 0.63], "O57": [4.47, 3.48, 2.32], "O59": [10.4, 5.8, 1.34], "O66": [4.17, 0.16, 6.36], "O68": [1.39, 7.83, 2.75], "O69": [10.5, 3.65, 9.9], "O72": [6.65, 1.65, 1.08], "Ti74": [9.21, 1.35, 8.84], "Ti75": [3.15, 1.24, 5.28], "Ti78": [0.7, 7.27, 4.6], "Ti83": [4.01, 4.96, 8.21], "Ti84": [3.97, 7.05, 5.19], "Ti88": [3.69, 3.61, 0.62], "Ti89": [9.37, 2.16, 3.04], "Ti90": [4.44, 3.74, 4.06], "Ti97": [7.09, 3.38, 0.28], "Ti101": [5.51, 2.55, 8.26], "Ti104": [10.58, 1.97, 5.72], "Ti105": [2.11, 9.54, 3.2], "Rh108": [0.87, 3.35, 4.06]}}]}